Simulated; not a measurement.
{"formula": "Y2ScPd", "space_group": "P4/mmm", "property": "magnetic moments under pressure", "method": {"name": "r²SCAN, from cells of slightly less and more volume with the shape and atoms relaxed, at 0 K", "program": "dft", "known_error": "In our tests of r²SCAN on three strongly magnetic metals, the net moment's fall with pressure was within 12% of the measured one in two of them, but three times too small in YFe₂, and in 29 crystals whose d ln m/d ln V was 1 or more, another meta-GGA found no magnetic order in half, and typically differed by a factor of two in the rest."}, "notes": ["The remaining notes are on the crystal's structure and ground state.", "r²SCAN can give a metal moments that are too large, or that the real one lacks, and can choose the wrong order."], "values": {"log_moment_slope_with_log_volume": 0.14, "hydrostatic_bulk_modulus_GPa": 60.6}, "structure": {"cell": {"a": 3.537, "c": 8.186}, "sites": [["Y", "2g", 0, 0, 0.2934], ["Sc", "1c", 0.5, 0.5, 0], ["Pd", "1d", 0.5, 0.5, 0.5]], "relaxed_in": "r²SCAN", "starting_structure": "a calculated one from the Alexandria database"}, "ground_state": {"method": "r²SCAN", "program": "dft", "energy_above_hull_meV_per_atom": 98, "magnetic_order": "ferromagnetic"}, "notes_on_the_results": {"notes": ["With 2% less and more volume (steps of 0.02 in ln V), and the shape and atoms relaxed, in the same magnetic order, the pressure changes by +1.25 and −1.17 GPa, which is a bulk modulus of 60.6 GPa. Each 1% of volume changes a by 0.25% and c by 0.50%.", "The integral of the spin density's size, which is 0.54 μB per atom, changes by −0.35% when squeezed and by +0.20% when stretched, so d ln m/d ln V is 0.14. The net moment changes by 0.000 and −0.003 μB per formula unit."]}, "run_times": {"this_property": ["r²SCAN relaxation in a fixed cell, 5 runs (4 atoms, 2,028 k-points, spin-polarised): from 19 s (1 step) to 31 s (3 steps) on 16 vCPUs (Intel Xeon), summing to 1.9 min."]}}